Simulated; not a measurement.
{"formula": "KC6HO4Cl2·2H2O", "space_group": "P2_1/c", "property": "surface energy and band edges", "of": {"face": "(1 0 0)", "termination": "half a plane of H, with O at 0.22 Å beneath it as cut"}, "method": {"name": "r²SCAN+rVV10 on a slab, with HSE06 for the band edges that are marked so", "program": "dft", "known_error": "In our tests on ten faces, ionisation energies were on average 0.4 eV off in HSE06 and 0.8 in r²SCAN, and up to 1.1 and 1.7 too low (MgO), and seven faces' affinities 0.3 and 0.4 eV off on average, and up to 0.9 and 1.2; the surface energy is untested."}, "notes": ["Layers, chains or molecules can stay where the learned potential left them, with forces under the limit, so the outer atoms' moves are unsure.", "The cut leaves half of one plane on each side, and a face that ends in a whole plane can have very different values.", "The cut breaks only hydrogen bonds, 8.5 H···O (1.65 to 1.95 Å) per nm², for the two new faces together.", "The slab is bare and stoichiometric. A learned potential (PET-OMat) chose its cut and starting positions, from which r²SCAN+rVV10 relaxed it, with its middle held. A reconstruction may have been missed.", "The remaining notes are on the crystal's structure and ground state.", "The gap in r²SCAN+rVV10 is typically 20 to 30% too narrow, by our tests."], "structure": {"cell": {"a": 9.828, "b": 15.208, "c": 6.166, "beta": 98.15}, "sites": [["K", "4e", 0.1845, 0.0579, 0.1559], ["H", "4e", 0.2103, 0.2114, 0.8088], ["H", "4e", 0.3341, 0.1108, 0.6603], ["H", "4e", 0.3629, 0.2109, 0.9253], ["H", "4e", 0.3755, 0.0228, 0.5508], ["H", "4e", 0.4985, 0.6555, 0.9578], ["C", "4e", 0.0503, 0.7347, 0.3473], ["C", "4e", 0.1059, 0.6798, 0.8677], ["C", "4e", 0.1517, 0.6573, 0.3782], ["C", "4e", 0.2481, 0.6614, 0.8993], ["C", "4e", 0.2968, 0.6769, 0.4084], ["C", "4e", 0.3441, 0.7385, 0.9218], ["O", "4e", 0.0741, 0.217, 0.191], ["O", "4e", 0.1058, 0.5822, 0.3771], ["O", "4e", 0.2872, 0.173, 0.8674], ["O", "4e", 0.3011, 0.5869, 0.9078], ["O", "4e", 0.3722, 0.0861, 0.5331], ["O", "4e", 0.4757, 0.7206, 0.9547], ["Cl", "4e", 0.0049, 0.0917, 0.6523], ["Cl", "4e", 0.4106, 0.5901, 0.4325]], "relaxed_in": "r²SCAN+rVV10", "starting_structure": "a measured one from the Crystallography Open Database", "slab": {"atoms": 240, "thickness_A": 29.2, "surface_cell": {"a": 6.17, "b": 15.21, "gamma": 90.0}}}, "values": {"surface_energy_J_per_m2": 0.21, "cleavage_energy_meV_per_A2": 26.6, "ionisation_energy_eV": 5.96, "electron_affinity_eV": 4.41, "ionisation_energy_hse06_eV": 6.37, "electron_affinity_hse06_eV": 4.12, "gap_at_face_eV": 1.55, "tensile_surface_stress_averaged_over_directions_N_per_m": 0.2, "outer_atoms_move_out_from_slab_middle_A": {"H": -0.23}}, "ground_state": {"method": "r²SCAN+rVV10", "program": "dft", "energy_above_hull_meV_per_atom": 228, "magnetic_order": "none"}, "notes_on_the_results": {"notes": ["The remaining notes are on the crystal's structure and ground state.", "Its volume ends 7% smaller than in the measured structure from which it began. The calculation leaves out thermal and zero-point expansion."]}, "run_times": {"this_property": ["The learned potential PET-OMat, first guess at the structure, which DFT may not use (80 atoms): 31 s on 4 vCPUs (AMD EPYC).", "The learned potential PET-OMat, screening and relaxations of candidate slabs, 6 runs: from 11 s (at most 128 atoms) to 28 min (at most 200 atoms, 7 faces) on 16 vCPUs, summing to 61 min.", "r²SCAN+rVV10 relaxation in a fixed cell, 8 runs (cell with vacuum): from 1.7 min (160 atoms, 2 k-points, 16 steps) to 19 min (240 atoms, 4 k-points, 18 steps) on 16 vCPUs, summing to 48 min.", "r²SCAN+rVV10 single point, 14 runs: from 17 s (80 atoms, 24 k-points) to 3.2 min (240 atoms, 6 k-points, cell with vacuum) on 16 vCPUs, summing to 20 min.", "r²SCAN+rVV10 single point with band energies, 5 runs: from 20 s (80 atoms, 12 k-points, bands at 1 k-point) to 4.5 min (240 atoms, 6 k-points, bands at 14 k-points, cell with vacuum) on 16 vCPUs, summing to 14 min.", "HSE06 single point with band energies (80 atoms, 8 k-points, bands at 3 k-points): 31 s on 32 vCPUs (AMD EPYC).", "HSE06 single point, 3 runs (160 atoms, 2 k-points, cell with vacuum): 85 s to 9.4 min each on 16 vCPUs, summing to 16 min.", "Together these used 43 vCPU-hours.", "These runs were for 4 cuts of its faces together."]}}